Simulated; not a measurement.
{"formula": "SnSbP", "space_group": "Cm", "property": "electric field gradients and quadrupole couplings", "method": {"name": "r²SCAN+rVV10", "program": "dft", "known_error": "In our tests on 74 crystals, 83 quadrupole couplings of various elements lay typically 10% from the measured ones, and within 25% four times in five, though small ones can be far off."}, "notes": ["The gradients are for atoms at rest. Vzz is the tensor's principal value of largest size. A coupling is the size of eQVzz/h, for the isotope's tabulated quadrupole moment Q (Stone, IAEA, INDC(NDS)-0833, 2021). A site's number counts its element's sites in the structure's order.", "Spin–orbit coupling is left out, which can move the gradients at and beside Sn and Sb. In our tests it moved some heavy elements' by next to nothing, and Bi's in Bi₂Se₃ by over half."], "caution": "Some of these results are doubtful; see the notes after them.", "structure": {"cell": {"a": 14.104, "b": 4.371, "c": 5.285, "beta": 99}, "sites": [["Sn", "2a", 0, 0, 0], ["Sn", "2a", 0.2, 0, 0.7303], ["Sb", "2a", 0.3949, 0, 0.5957], ["Sb", "2a", 0.6002, 0, 0.3069], ["P", "2a", 0.7357, 0, 0.0364], ["P", "2a", 0.8671, 0, 0.3044]], "relaxed_in": "r²SCAN+rVV10", "starting_structure": "a calculated one from the Alexandria database"}, "values": {"sites": {"Sn1": {"Vzz_1e21_V_per_m2": -5.9, "asymmetry": 0.74}, "Sn2": {"Vzz_1e21_V_per_m2": -8.98, "asymmetry": 0.33}, "Sb1": {"Vzz_1e21_V_per_m2": -23.1, "asymmetry": 0.96, "Vzz_axis": "towards a neighbouring Sn", "isotope": "121Sb", "quadrupole_coupling_size_MHz": 304, "highest_NQR_line_MHz": 80.8}, "Sb2": {"Vzz_1e21_V_per_m2": 21.8, "asymmetry": 0.12, "Vzz_axis": "towards a neighbouring P", "isotope": "121Sb", "quadrupole_coupling_size_MHz": 287, "highest_NQR_line_MHz": 85.8}, "P1": {"Vzz_1e21_V_per_m2": 3.65, "asymmetry": 0.78}, "P2": {"Vzz_1e21_V_per_m2": -4.09, "asymmetry": 0.05}}}, "ground_state": {"method": "r²SCAN+rVV10", "program": "dft", "energy_above_hull_meV_per_atom": 98, "magnetic_order": "none"}, "notes_on_the_results": {"notes": ["By Löwdin's projections, Sb1's p orbital along the axis of Vzz holds 1.18 electrons, and the two across it 0.95 each on average; Sb2's p orbital along the axis of Vzz holds 0.90 electrons, and the two across it 1.16 each on average. These counts move charge from anions to cations, so they compare only between sites with like neighbours, and to about 0.03 electron. In our tests such counts followed large changes of a gradient, but not always those of about 10%.", "At Sn1, Sn2, P1 and P2, a coarser mesh of k-points may change the gradient by up to a quarter, or by 0.04 × 10²¹ V/m² where it is small.", "Where the asymmetry is near 1, Vzz's sign and axis say little."]}, "run_times": {"this_property": ["r²SCAN+rVV10 single point with electric field gradients, 2 runs (6 atoms): 18 s (1,296 k-points) and 34 s (2,880 k-points) on 16 vCPUs (AMD EPYC).", "r²SCAN+rVV10 single point (6 atoms, 576 k-points): 19 s on 16 vCPUs (AMD EPYC).", "Together these used 19 vCPU-minutes."]}}